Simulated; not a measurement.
{"formula": "Li5CrBr8", "space_group": "Cmmm", "property": "phonon spectrum", "method": {"name": "harmonic phonons by finite displacements in r²SCAN+U", "program": "The DFT code for the forces and phonopy 4.13 for the interpolation, with our own scripts for the force constants and sums", "known_error": "In our tests of r²SCAN on magnetic insulators, mostly with a U, the highest optical frequency at Γ, without any longitudinal shift, was typically 1% from the measured one and at worst 35% (17 crystals), and the entropy, which lacks the spins' part, up to 22% too low (4)."}, "notes": ["The force constants are from frozen waves at 6 distinct wavevectors, on a superlattice that is at least 13 Å across.", "The LO–TO splitting is from Born charges and ε∞ found by perturbation theory with PBEsol+U, on the crystal as relaxed in PBEsol+U, with a U of 2.8 eV on Cr, so the longitudinal modes and the highest frequency are less sure than the rest.", "The sums over the modes are given whether or not the crystal survives to each temperature, and leave out anharmonicity, thermal expansion and the spins' part.", "An instability between the calculated wavevectors could be missed, as could a weak one to a uniform strain.", "The Debye temperature is that of a Debye spectrum with the same mean frequency, and can lie far from the usual one, which rests on the sound waves.", "The dispersion's lines are in the reciprocal axes of the conventional cell, and run from Γ up to the wave that doubles the primitive cell. A point with * is interpolated, which is least sure for the lowest branches, and can make a real mode imaginary. At ζ = 0 the longitudinal modes have their shift for that direction.", "Wavevectors q are in the reciprocal axes of the conventional cell. After ≡ comes the shortest equivalent one.", "The remaining notes are on the crystal's structure and ground state.", "In our tests on five chlorides and bromides, the gap in r²SCAN with a U was up to 1.5 eV too narrow.", "r²SCAN+U can choose the wrong magnetic order, or give one to a crystal that really has none."], "caution": "The crystal's structure or ground state is in some doubt; see the notes after the results.", "values": {"has_imaginary_modes": false, "highest_frequency_cm-1": 338, "optical_frequencies_at_gamma_cm-1": [59, 62, 66, 70, 72, 81, 81, 84, 84, 103, 106, 108, 116, 118, 118, 127, 127, 133, 136, 141, 169, 180, 182, 184, 185, 188, 190, 191, 196, 199, 206, 214, 216, 231, 248, 276, 307, 315, 337], "frequencies_at_zone_boundary_cm-1": {"q = (1/2, 1/2, 0)": [32, 33, 59, 60, 60, 68, 75, 76, 78, 84, 85, 93, 95, 100, 101, 115, 120, 123, 126, 126, 127, 139, 142, 169, 181, 183, 188, 189, 189, 189, 201, 208, 212, 217, 218, 220, 251, 283, 287, 287, 306, 326], "q = (0, 0, 1/2)": [34, 37, 41, 46, 56, 72, 73, 74, 83, 85, 87, 94, 95, 103, 111, 114, 116, 121, 127, 127, 128, 138, 140, 169, 177, 180, 186, 186, 187, 192, 196, 203, 208, 218, 229, 252, 268, 282, 283, 285, 305, 321], "q = (1, 0, 0) ≡ (0, 1, 0)": [44, 45, 54, 62, 62, 64, 65, 73, 74, 77, 82, 85, 85, 91, 105, 114, 116, 126, 127, 128, 133, 138, 141, 169, 176, 178, 182, 188, 191, 197, 199, 199, 201, 201, 204, 219, 264, 266, 278, 313, 318, 338], "q = (1, 0, 1/2) ≡ (0, 1, 1/2)": [48, 52, 53, 54, 58, 59, 60, 77, 81, 89, 94, 95, 96, 100, 102, 110, 110, 124, 126, 126, 127, 139, 142, 167, 174, 180, 184, 189, 195, 196, 203, 203, 206, 210, 219, 234, 259, 260, 297, 298, 310, 310], "q = (1/2, 1/2, 1/2)": [48, 51, 52, 54, 56, 66, 74, 81, 81, 85, 91, 94, 94, 99, 110, 110, 116, 120, 120, 126, 128, 139, 140, 168, 185, 186, 188, 190, 190, 193, 198, 200, 207, 212, 230, 249, 256, 270, 285, 290, 292, 297]}, "dispersion_cm-1": {"(ζ, 0, 0)": {"ζ = 0": [0, 0, 0, 62, 62, 66, 70, 72, 81, 81, 84, 84, 103, 106, 108, 116, 118, 118, 127, 127, 133, 136, 141, 169, 182, 184, 184, 185, 189, 190, 197, 199, 206, 208, 214, 231, 248, 276, 285, 307, 318, 337], "ζ = 1/2*": [32, 41, 47, 64, 64, 65, 72, 77, 79, 83, 84, 94, 96, 96, 99, 116, 119, 122, 126, 127, 127, 140, 142, 168, 180, 183, 185, 188, 189, 191, 197, 204, 209, 218, 223, 226, 247, 283, 291, 304, 304, 313], "ζ = 1": [44, 45, 54, 62, 62, 64, 65, 73, 74, 77, 82, 85, 85, 91, 105, 114, 116, 126, 127, 128, 133, 138, 141, 169, 176, 178, 182, 188, 191, 197, 199, 199, 201, 201, 204, 219, 264, 266, 278, 313, 318, 338]}, "(0, ζ, 0)": {"ζ = 0": [0, 0, 0, 59, 62, 66, 70, 72, 81, 81, 84, 84, 103, 106, 108, 116, 118, 118, 127, 130, 133, 136, 141, 169, 180, 182, 184, 185, 190, 191, 195, 199, 206, 214, 216, 231, 240, 276, 294, 307, 315, 337], "ζ = 1/2*": [28, 29, 45, 60, 62, 64, 66, 72, 77, 79, 84, 89, 96, 98, 102, 117, 122, 126, 126, 127, 128, 137, 144, 169, 179, 181, 183, 188, 189, 189, 202, 203, 203, 212, 213, 217, 234, 290, 295, 297, 323, 329], "ζ = 1": [44, 45, 54, 62, 62, 64, 65, 73, 74, 77, 82, 85, 85, 91, 105, 114, 116, 126, 127, 128, 133, 138, 141, 169, 176, 178, 182, 188, 191, 197, 199, 199, 201, 201, 204, 219, 264, 266, 278, 313, 318, 338]}, "(0, 0, ζ)": {"ζ = 0": [0, 0, 0, 59, 62, 66, 70, 72, 81, 81, 84, 85, 105, 106, 108, 116, 118, 118, 127, 127, 133, 136, 141, 169, 180, 184, 185, 189, 190, 191, 197, 199, 201, 206, 216, 231, 248, 276, 303, 307, 315, 337], "ζ = 1/4*": [18, 22, 37, 50, 62, 69, 71, 72, 79, 85, 89, 90, 98, 100, 115, 115, 117, 117, 127, 127, 131, 137, 140, 169, 179, 182, 185, 188, 188, 194, 194, 202, 211, 212, 213, 246, 255, 266, 302, 304, 316, 321], "ζ = 1/2": [34, 37, 41, 46, 56, 72, 73, 74, 83, 85, 87, 94, 95, 103, 111, 114, 116, 121, 127, 127, 128, 138, 140, 169, 177, 180, 186, 186, 187, 192, 196, 203, 208, 218, 229, 252, 268, 282, 283, 285, 305, 321]}}, "density_of_states": {"bin_width_cm-1": 20, "percent_of_modes": [0, 2, 7, 11, 12, 8, 12, 2, 4, 15, 9, 3, 2, 2, 5, 4, 1]}, "mean_frequency_cm-1": 153, "mean_frequency_by_element_cm-1": {"Li": 218, "Cr": 229, "Br": 102}, "debye_temperature_of_the_mean_frequency_K": 293, "widest_gap_cm-1": 23, "branch_groups": [{"branches": 23, "range_cm-1": [0, 144], "kinetic_energy_percent": {"Br": 95}}, {"branches": 19, "range_cm-1": [167, 338], "kinetic_energy_percent": {"Li": 76, "Cr": 13, "Br": 12}}], "zero_point_energy_meV_per_atom": 28.4, "vibrational_free_energy_meV_per_atom": {"50 K": 28, "100 K": 23, "200 K": 0, "298 K": -33, "600 K": -178, "1000 K": -430}, "vibrational_entropy_J_per_K_mol_atoms": {"50 K": 5.1, "100 K": 14.0, "200 K": 27.8, "298 K": 37.0, "600 K": 53.9, "1000 K": 66.5}, "isochoric_heat_capacity_J_per_K_mol_atoms": {"50 K": 8.9, "100 K": 16.8, "200 K": 22.2, "298 K": 23.6, "600 K": 24.6, "1000 K": 24.8}, "isochoric_specific_heat_at_298_K_J_per_g_K": 0.455, "mean_on_site_force_constant_N_per_m": {"Li": 21, "Cr": 181, "Br": 59}, "rms_displacement_along_one_axis_at_298_K_Å": {"Li": 0.184, "Cr": 0.111, "Br": 0.132}, "rms_displacement_along_one_axis_at_0_K_Å": {"Li": 0.11, "Cr": 0.045, "Br": 0.05}, "rms_displacement_by_axis_at_298_K_Å": {"Li": {"a": 0.188, "b": 0.184, "c": 0.179}, "Cr": {"a": 0.116, "b": 0.106, "c": 0.11}, "Br": {"a": 0.134, "b": 0.131, "c": 0.131}}}, "structure": {"cell": {"a": 7.745, "b": 10.825, "c": 7.715}, "sites": [["Li", "2a", 0, 0, 0], ["Li", "8m", 0.25, 0.25, 0.2337], ["Cr", "2d", 0, 0, 0.5], ["Br", "4i", 0, 0.2522, 0], ["Br", "4j", 0, 0.234, 0.5], ["Br", "8o", 0.2316, 0, 0.2682]], "relaxed_in": "r²SCAN+U (U = 1 eV on Cr)", "starting_structure": "a calculated one, made by putting other elements into a structure from the Materials Project or the Crystallography Open Database and relaxing it with the learned potential PET-OMat"}, "ground_state": {"method": "r²SCAN+U", "program": "dft", "energy_above_hull_meV_per_atom": 4, "magnetic_order": "ferromagnetic", "kind_of_order_is_decided_in_this_method": false}, "notes_on_the_results": {"notes": ["The optical frequencies at Γ are without the shift of the longitudinal modes, which takes none above the highest.", "The zone's boundary is listed only where a wave doubles the cell. The softest mode there has 88% of its kinetic energy on Br.", "The forces are those of its calculated ferromagnetic order at 0 K.", "The remaining notes are on the crystal's structure and ground state.", "The magnetic order is undecided, since the lowest states are too close to rank with confidence.", "The gap depends on the order: in r²SCAN+U and on the same k-points, another state, with opposed spins and no net moment, has a gap that is 0.10 eV wider."]}, "run_times": {"this_property": ["r²SCAN+U single point (14 atoms, 64 k-points, spin-polarised): 41 s on 4 vCPUs (Intel Xeon).", "r²SCAN+U single point, 62 runs (spin-polarised): from 15 s (14 atoms, 64 k-points) to 57 s (28 atoms, 32 k-points) on 16 vCPUs (Intel Xeon), summing to 32 min.", "PBEsol+U single point, 2 runs (14 atoms, spin-polarised): 14 s (36 k-points) and 30 s (128 k-points) on 4 vCPUs (Intel Xeon).", "PBEsol+U relaxation (14 atoms, 36 k-points, spin-polarised, 6 steps): 30 s on 4 vCPUs (Intel Xeon).", "PBEsol+U single point with band energies, 3 runs (14 atoms, 128 k-points, spin-polarised): from 13 s (bands at 54 k-points) to 23 s (bands at 35 k-points) on 16 vCPUs (Intel Xeon), summing to 59 s.", "PBEsol+U single point with band energies (14 atoms, 128 k-points, bands at 15 k-points, spin-polarised): 61 s on 4 vCPUs (Intel Xeon).", "PBEsol+U DFPT permittivity and Born charges with their ground state (14 atoms, 48 k-points, further k-points of its own for the field's response, spin-polarised): 32 s on 16 vCPUs (Intel Xeon).", "phonopy, phonon spectrum and thermal properties from given force constants (14 atoms): 3 s on 4 vCPUs (AMD EPYC).", "phonopy, phonon density of states from given force constants (14 atoms): 2 s on 4 vCPUs (AMD EPYC).", "phonopy, phonon dispersion from given force constants (14 atoms): 2 s on 4 vCPUs (AMD EPYC).", "Together these used 9.2 vCPU-hours."]}}